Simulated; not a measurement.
{"formula": "AgAlSiTe4", "space_group": "I-4", "property": "Seebeck coefficient against doping and temperature", "of": {"carriers": "electrons"}, "method": {"name": "Boltzmann equation at a constant relaxation time, on r²SCAN's bands with spin–orbit coupling and without rVV10", "program": "The DFT code and BoltzTraP2 26.3.1", "known_error": "In our only tests with gaps over 1 eV in r²SCAN, on three oxides and TiCoSb, whose gaps reach 2.2 eV, it fell short of all 14 measured coefficients, typically by a third."}, "notes": ["BoltzTraP2 interpolated the bands from 200 k-points that symmetry leaves distinct, and misses further points near the edges by about 1 meV.", "Each mass is that of one parabolic band with as many electrons and the same conductivity or Seebeck coefficient.", "The values without an axis are for grains of all orientations side by side.", "While one sign of carrier conducts, the coefficient depends on how the relaxation time changes with energy, and not on its length. The second set of values has scattering in proportion to the density of states, which in doped crystals missed measurements by more, nearly always falling short, and sometimes had the wrong sign.", "Doping only moves the Fermi level in the static crystal's bands, which is crude at 10²¹ per cm³. Phonon drag and polarons are left out, and whether the crystal can be so doped or so heated isn't calculated.", "The remaining notes are on the crystal's structure and ground state.", "r²SCAN+rVV10 puts Cu's and Ag's filled d levels too high, so such a compound's gap is typically 0.6 to 1.1 eV too narrow, and can close.", "With spin–orbit coupling a gap in r²SCAN+rVV10 is usually too narrow, so it needn't be nearer the real one than the gap without."], "caution": "Some of these results are doubtful; see the notes after them.", "values": {"net_doping_per_cm3": [1e+18, 1e+19, 1e+20, 1e+21], "seebeck_coefficient_microvolt_per_K": {"300 K": [-402, -212, -70, -30], "600 K": [-496, -300, -129, -58], "900 K": [-554, -360, -179, -80]}, "seebeck_coefficient_with_scattering_by_density_of_states_microvolt_per_K": {"300 K": [-348, -164, -37, 23], "600 K": [-437, -243, -77, 25], "900 K": [-488, -293, -111, 18]}, "seebeck_coefficient_by_axis_microvolt_per_K": {"a": {"300 K": [-402, -212, -69, -33], "600 K": [-495, -300, -128, -63], "900 K": [-553, -359, -179, -86]}, "c": {"300 K": [-402, -212, -71, -27], "600 K": [-497, -302, -130, -52], "900 K": [-556, -361, -180, -73]}}, "conductivity_over_relaxation_time_1e18_per_ohm_m_s": {"300 K": [0.056, 0.55, 4.9, 28], "600 K": [0.051, 0.51, 4.6, 28], "900 K": [0.046, 0.46, 4.2, 26]}, "conductivity_over_relaxation_time_by_axis_1e18_per_ohm_m_s": {"a": {"300 K": [0.046, 0.45, 4.0, 22], "600 K": [0.042, 0.41, 3.7, 22], "900 K": [0.037, 0.37, 3.4, 21]}, "c": {"300 K": [0.077, 0.76, 6.8, 40], "600 K": [0.071, 0.7, 6.4, 39], "900 K": [0.064, 0.63, 5.9, 36]}}, "undoped_seebeck_coefficient_microvolt_per_K": {"600 K": -168, "900 K": -158}, "undoped_seebeck_coefficient_with_scattering_by_density_of_states_microvolt_per_K": {"600 K": -430, "900 K": -464}, "undoped_seebeck_coefficient_by_axis_microvolt_per_K": {"a": {"600 K": -22, "900 K": -57}, "c": {"600 K": -390, "900 K": -303}}, "undoped_conductivity_over_relaxation_time_1e18_per_ohm_m_s": {"600 K": 3.6e-05, "900 K": 0.0034}, "undoped_conductivity_over_relaxation_time_by_axis_1e18_per_ohm_m_s": {"a": {"600 K": 3.3e-05, "900 K": 0.003}, "c": {"600 K": 4.3e-05, "900 K": 0.0042}}, "undoped_carriers_of_each_sign_per_cm3": {"600 K": 410000000000000.0, "900 K": 4.6e+16}, "fermi_level_above_the_conduction_band_bottom_eV": {"300 K": [-0.06, 0.01, 0.14, 0.49], "600 K": [-0.17, -0.04, 0.12, 0.47], "900 K": [-0.31, -0.13, 0.09, 0.44]}, "conductivity_mass_in_electron_masses": {"300 K": [0.5, 0.51, 0.57, 1.0], "600 K": [0.55, 0.56, 0.61, 1.0], "900 K": [0.61, 0.62, 0.67, 1.1]}, "seebeck_mass_in_electron_masses": {"300 K": [0.49, 0.49, 0.52, 1.0], "600 K": [0.51, 0.51, 0.53, 0.99], "900 K": [0.54, 0.55, 0.57, 0.93]}, "highest_power_factor_over_relaxation_time_1e10_W_per_m_K2_s": {"300 K": 2.9, "600 K": 9.4, "900 K": 17}, "doping_at_that_power_factor_per_cm3": {"300 K": 3e+19, "600 K": 1e+21, "900 K": 1e+21}, "seebeck_coefficient_at_that_power_factor_microvolt_per_K": {"300 K": -135, "600 K": -58, "900 K": -80}, "with_a_coefficient_of_at_least_100_microvolt_per_K": {"highest_power_factor_over_relaxation_time_1e10_W_per_m_K2_s": {"600 K": 7.7, "900 K": 15}, "doping_at_that_power_factor_per_cm3": {"600 K": 9e+19, "900 K": 4e+20}, "seebeck_coefficient_at_that_power_factor_microvolt_per_K": {"600 K": -138, "900 K": -100}}, "gap_of_these_bands_eV": 1.17}, "structure": {"cell": {"a": 6.102, "c": 11.409}, "sites": [["Ag", "2a", 0, 0, 0], ["Al", "2c", 0, 0.5, 0.25], ["Si", "2b", 0, 0, 0.5], ["Te", "8g", 0.2169, 0.2472, 0.6352]], "relaxed_in": "r²SCAN+rVV10", "starting_structure": "a calculated one, made by putting other elements into a structure from the Materials Project or the Crystallography Open Database and relaxing it with the learned potential PET-OMat"}, "ground_state": {"method": "r²SCAN+rVV10", "program": "dft", "energy_above_hull_meV_per_atom": 0, "magnetic_order": "none"}, "notes_on_the_results": {"notes": ["The bands have a gap of 1.17 eV, against a gap of 1.40 eV without spin–orbit coupling.", "Within 0.3 eV of their bottom, the conduction bands have minima at the zone-boundary point k = (0, 0, 1) (one valley). Here k is in the reciprocal axes of the conventional cell. Valleys with a barrier of under 15 meV between them count as one.", "The undoped values hang on the gap, and the coefficient above all on the assumption that electrons and holes have the same relaxation time. At 600 and 900 K they hold only for a perfect crystal, since a real one's defects can outnumber so few carriers. At 600 K the coefficient can be tens of μV/K off, since the sums count no state over 18 kT from the Fermi level. At 300 K the gap is too wide for the sums to give them.", "The highest power factor is sought among the dopings of 10¹⁷ to 10²¹ per cm³ that give the coefficient the carriers' own sign, and leave the Fermi level within 0.5 eV of the gap. At 600 and 900 K it is still rising at one of those limits. At 600 and 900 K its coefficient is under 100 μV/K in size, so the carriers' own conduction of heat would leave a poor thermoelectric."]}, "run_times": {"this_property": ["r²SCAN single point, 2 runs (7 atoms): 11 s (4×4×4 k-mesh) and 13 s (200 k-points) on 4 vCPUs (AMD EPYC).", "r²SCAN single point with band energies, 2 runs (7 atoms, 4×4×4 k-mesh): 15 s (bands at 37 k-points) and 17 s (bands at 62 k-points) on 4 vCPUs (AMD EPYC).", "r²SCAN+SOC single point with band energies, 3 runs (7 atoms, 4×4×4 k-mesh): from 10 s (bands at 34 k-points) to 37 s (bands at 137 k-points) on 16 vCPUs (AMD EPYC), summing to 65 s.", "BoltzTraP2, band interpolation and Boltzmann transport (7 atoms, 16 bands, 200 irreducible k-points): 6 s on 4 vCPUs (Intel Xeon).", "BoltzTraP2, band interpolation and search for valleys (7 atoms, 16 bands, 200 irreducible k-points): 2 s on 4 vCPUs (Intel Xeon).", "Together these used 22 vCPU-minutes."]}}